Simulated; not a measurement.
{"material": "amorphous C₈₉H₁₁ at 3.221 g/cm³", "nominal_atomic_percent": {"C": 89.0, "H": 11.0}, "how_its_cells_were_made": "Learned potentials (NEPs) cooled 6 melts of about 109 atoms (starting temperature 4000 K) at 35 to 560 K/ps, at the stated density. Of several coolings of each, the amorphous one of lowest energy was annealed by the learned potential PET-MAD. The amorphous ones were 6 from NEP89. VASP, in r²SCAN+rVV10 without spin, then relaxed each glass's atoms at 0 K. Springs hindered gas molecules from forming while it was hot. The density is an input. So fast a quench leaves far more dangling bonds than a real film has, and the composition may really crystallise or unmix.", "cell": "Number 2 of 6. One cell's values scatter about the glass's.", "atoms_in_the_cell": {"C": 97, "H": 12}, "structure": {"method": "A learned potential's quench, last relaxed in r²SCAN+rVV10 by our DFT code.", "cubic_cell_side_angstrom": 8.466, "positions_angstrom": {"C": [[1.31, 7.69, 7.28], [0.79, 3.11, 7.12], [3.64, 5.87, 5.63], [3.66, 7.35, 6.02], [3.32, 5.65, 0.08], [6.2, 0.89, 1.68], [5.03, 1.48, 4.19], [7.08, 3.96, 6.26], [5.01, 7.27, 0.5], [3.88, 2.81, 6.15], [8.0, 3.49, 0.83], [2.09, 5.72, 2.25], [1.71, 2.76, 3.42], [5.72, 5.09, 4.59], [0.47, 2.93, 4.27], [0.05, 5.9, 0.5], [0.72, 0.22, 5.9], [4.03, 1.68, 5.18], [5.09, 0.36, 0.77], [2.79, 7.95, 1.16], [5.27, 6.81, 1.96], [5.08, 7.62, 6.33], [5.88, 6.44, 6.71], [0.96, 6.22, 7.8], [3.49, 5.85, 4.1], [5.74, 0.36, 6.84], [4.49, 7.79, 2.82], [5.72, 2.22, 2.15], [8.24, 4.3, 7.04], [3.71, 1.89, 7.44], [2.28, 1.36, 3.48], [8.09, 4.93, 2.69], [7.38, 6.81, 6.42], [7.4, 6.99, 0.66], [7.65, 6.29, 2.96], [3.36, 1.42, 2.37], [2.44, 1.88, 1.2], [1.83, 1.22, 5.95], [0.08, 1.81, 7.59], [6.07, 6.42, 8.26], [4.87, 5.4, 2.1], [7.53, 7.2, 5.06], [5.12, 1.28, 7.92], [5.89, 4.46, 1.33], [0.8, 5.19, 1.65], [2.97, 7.94, 4.81], [4.0, 3.27, 0.82], [4.5, 2.23, 3.01], [6.05, 2.52, 8.18], [3.32, 7.25, 3.53], [2.18, 5.16, 7.73], [2.59, 3.58, 5.57], [1.87, 3.06, 1.94], [0.91, 5.55, 4.4], [3.93, 0.22, 1.78], [6.29, 4.93, 8.44], [6.83, 2.86, 2.91], [7.75, 4.67, 8.41], [4.78, 3.93, 6.56], [7.89, 2.04, 3.65], [1.36, 2.71, 5.79], [2.01, 0.64, 0.47], [2.64, 3.74, 4.05], [3.91, 3.62, 3.26], [2.88, 7.8, 7.23], [7.2, 3.97, 2.01], [2.46, 5.09, 6.22], [7.8, 8.33, 0.11], [6.65, 0.06, 2.86], [0.16, 5.76, 6.68], [3.03, 2.73, 8.46], [0.99, 3.79, 1.05], [0.01, 6.73, 4.05], [7.81, 0.69, 3.66], [3.36, 5.23, 1.52], [3.49, 7.14, 0.07], [4.98, 5.27, 5.93], [4.64, 4.93, 3.52], [5.4, 0.06, 3.73], [8.35, 4.39, 4.13], [1.23, 5.65, 5.73], [7.46, 1.04, 0.97], [1.78, 3.7, 8.15], [7.01, 4.38, 4.97], [0.04, 8.2, 4.58], [2.81, 0.95, 4.86], [7.51, 2.23, 0.12], [5.97, 3.74, 7.26], [2.2, 5.19, 3.68], [7.2, 8.36, 7.15], [5.39, 3.07, 0.96], [8.03, 0.94, 6.49], [0.76, 0.31, 8.25], [3.27, 3.82, 1.89], [2.72, 0.82, 7.33], [6.81, 7.12, 2.16], [2.22, 7.2, 2.39]], "H": [[6.59, 7.36, 4.63], [6.09, 6.06, 4.28], [5.39, 7.98, 4.71], [5.93, 1.95, 4.55], [8.29, 1.1, 1.67], [4.18, 5.22, 8.06], [1.98, 7.54, 4.96], [1.48, 0.71, 3.17], [6.34, 3.33, 3.74], [1.27, 7.64, 2.67], [5.9, 1.05, 6.03], [7.51, 1.51, 5.74]]}}, "density": {"method": "It's an input.", "g_per_cm3": 3.22}, "pressure": {"method": "The static pressure at that density, in r²SCAN+rVV10 by our DFT code.", "known_error": "It was within 1.5 GPa of VASP's in 19 films. It depends on the quench, and isn't a prediction of a deposited film's stress.", "caution": "Some of these results are doubtful; see the notes after them.", "gpa": 20.4, "notes_on_the_results": {"caution": ["At this density the quenched network is strongly compressed, so the values below aren't those of a film that is free of stress."]}}, "thermal_conductivity": {"method": "Calculated by the harmonic theory of Allen and Feldman, in r²SCAN+rVV10 without spin, by our plane-wave PAW DFT code. That relaxed the cell's atoms again at its volume, to 0.003 eV/Å, and found its force constants by perturbation theory, at 500 eV and the k-point (¼, ¼, ¼). They were interpolated to 4×4×4 wavevectors. The long-ranged forces of the Born charges are left out in this cell, where the filled and empty levels at that k-point, which may be a defect's, lie within 0.5 eV, and the levels there are smeared by 0.05 eV. A mode's diffusivity sums its couplings to the others by the heat flux, and we gave that sum's delta function a Gaussian's standard deviation of 3.1 meV, which is four spacings of the lower half of the modes. The modes have Bose–Einstein statistics, and the structure is frozen at every temperature. Anharmonicity, the long free paths of sound waves, any electrons' heat and a film's interfaces are left out.", "known_error": "It failed its check, and can read far too low. For 17 films of silicon nitride, silicon and carbon at room temperature, it gave a median 0.7 of the measured value, and 0.4 to 1.0 for eight in ten. It told them apart no better than one constant does. Hydrogenated silicon came out at a third of the measured value, and a bulk diamond-like carbon at under a tenth. Three carbon films read 0.8 to 1.5 at room temperature, and 0.4 to 0.9 at 100 K.", "cautions": ["Some of these results are doubtful; see the notes after them."], "at_300_k_w_per_m_k": 2.39, "along_x_y_and_z_at_300_k_w_per_m_k": [2.37, 2.55, 2.26], "by_temperature_w_per_m_k": {"100 K": 0.49, "150 K": 0.985, "200 K": 1.5, "250 K": 1.97, "300 K": 2.39, "400 K": 3.04, "500 K": 3.48, "600 K": 3.78}, "notes_on_the_results": {"cautions": ["In this cell, halving or doubling the Gaussian changes the value at 300 K by 24%.", "In this cell, halving or doubling the Gaussian changes the value at 100 K by 61%."]}}, "run_times": ["r²SCAN+rVV10 relaxation, perturbation theory and Allen–Feldman sums in our DFT code (109 atoms): 288 s on 16 vCPUs (AMD EPYC)."]}